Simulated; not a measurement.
{"formula": "Na2HgIn2Br6", "space_group": "C2/m", "property": "refractive index and optical absorption", "method": {"name": "r²SCAN+rVV10 by independent particles, moved to HSE06's gap, without excitons, local fields, phonons or spin–orbit coupling", "program": "dft", "known_error": "In our tests on 54 crystals with direct gaps over 1.2 eV, it missed the refractive index measured below the gap by 3% on average, while Abbe numbers were about a quarter too high, and absorption near the edge was often only half the measured."}, "notes": ["If p, d or f levels of Hg form a band edge, spin–orbit coupling mixes them, which can brighten a weak or forbidden transition, though not one that parity forbids, and can shrink the spread between polarisations.", "The onsets share the error of HSE06's gap. In our tests on 31 oxides and halides of Zn, Cd, Ga, In, Ge, Sn or Sb, HSE06's gap was nearly always narrower than the measured one, by 0.55 eV on average.", "Coordinates of k are in the reciprocal axes of the conventional cell.", "The remaining notes are on the crystal's structure and ground state.", "The gap of a halide in r²SCAN+rVV10 is typically 25 to 35% too narrow, by our tests."], "values": {"refractive_index_at_long_wavelengths": 1.96, "electronic_permittivity": 3.86, "refractive_index_at_589_nm": 2.07, "refractive_index_at_589_nm_by_polarisation": {"along b": 2.02, "at 13° from a": 2.07, "at 17° from c": 2.1}, "birefringence_at_long_wavelengths": 0.04, "birefringence_at_589_nm": 0.078, "abbe_number": null, "onset_of_direct_absorption_at_1_per_μm_eV": 2.98, "onset_above_band_gap_eV": 0.32, "onset_of_direct_absorption_at_10_per_μm_eV": 3.79, "direct_absorption_at_589_nm_per_μm": 0, "efficiency_of_an_ideal_solar_cell_0.5_μm_thick_by_direct_absorption_percent": 6.0}, "structure": {"cell": {"a": 7.403, "b": 11.319, "c": 8.69, "beta": 94.34}, "sites": [["Na", "4g", 0, 0.2879, 0], ["Hg", "2c", 0, 0, 0.5], ["In", "4i", 0.4431, 0, 0.3452], ["Br", "4i", 0.3054, 0, 0.8489], ["Br", "8j", 0.2376, 0.3153, 0.7536]], "relaxed_in": "r²SCAN+rVV10", "starting_structure": "a calculated one from the Alexandria database"}, "ground_state": {"method": "r²SCAN+rVV10", "program": "dft", "energy_above_hull_meV_per_atom": 79, "magnetic_order": "none"}, "notes_on_the_results": {"notes": ["Every transition is moved up by 0.39 eV, which makes the least direct gap 2.66 eV, as in HSE06. That is also its band gap.", "The transition across r²SCAN+rVV10's least direct gap, at the zone-boundary point k = (0, 0, 0.5), is weak: its Kane energy 2|p|²/m is 0.43 eV, as a mean over polarisations. The first transition at that point whose mean Kane energy is 1 eV or more lies 0.72 eV higher.", "Direct absorption that is under 1 per μm, but can still matter in a thick piece, begins at the least direct gap of 2.66 eV.", "Some polarisation reaches 1 per μm at 2.70 eV, and at 3.18 eV all of them do, a spread of 0.47 eV. The first polarisation lies at 36° from a and the last along b, 90° apart.", "Up to 10 eV, the mean ε₂, smoothed by 0.1 eV, has peaks of 0.54 at 3.3 eV, 4.9 at 4.0 eV, 5.0 at 6.0 eV and 3.6 at 8.2 eV.", "The mean index rises by 0.0962 from 656 to 486 nm, for an Abbe number of 11.1, which doesn't count, since the crystal absorbs at or near those wavelengths.", "Sunlight (AM1.5G) offers 4.4 mA/cm² above the band gap of 2.66 eV, of which a film 500 nm thick on a mirror, with no reflection at its front, absorbs 2.8. With only the radiative loss of a perfect absorber with that gap, a film's efficiency would be 6.0%."]}, "run_times": {"this_property": ["HSE06 single point with band energies (11 atoms, 24 k-points, bands at 3 k-points): 22 s on 16 vCPUs (Intel Xeon).", "r²SCAN+rVV10 single point with independent-particle optics (11 atoms, 48 k-points, 116 bands, k·p interpolation between the k-points): 2.0 min on 4 vCPUs (Intel Xeon).", "r²SCAN+rVV10 single point with independent-particle optics (11 atoms, 48 k-points, 1 k-point for the optics, 22 empty bands): 49 s on 4 vCPUs (Intel Xeon).", "Together these used 17 vCPU-minutes."]}}